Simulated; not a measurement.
{"formula": "SrPdSnSb", "space_group": "Cmcm", "property": "electric field gradients and quadrupole couplings", "method": {"name": "r²SCAN+rVV10", "program": "our DFT code", "known_error": "In our tests on 74 crystals, 83 quadrupole couplings of various elements lay typically 10% from the measured ones, and within 25% four times in five, though small ones can be far off."}, "notes": ["The gradients are for atoms at rest. Vzz is the tensor's principal value of largest size. A coupling is the size of eQVzz/h, for the isotope's tabulated quadrupole moment Q (Stone, IAEA, INDC(NDS)-0833, 2021).", "Spin–orbit coupling is left out, which can move the gradients at and beside Sn and Sb. In our tests it moved some heavy elements' by next to nothing, and Bi's in Bi₂Se₃ by over half.", "The gradient at Pd is what is left of large parts that cancel. In our repeats of gradients over 0.3 × 10²¹ V/m² that passed our other checks, our DFT code's and VASP's sizes differed by over a quarter at 3 of 36 sites of Pd and 12 of 55 of Pt."], "caution": "Some of these results are doubtful; see the notes after them.", "values": {"sites": {"Sr": {"Vzz_1e21_V_per_m2": 2.34, "asymmetry": 0.01, "isotope": "87Sr", "quadrupole_coupling_size_MHz": 17.2, "highest_NQR_line_MHz": 2.87}, "Pd": {"Vzz_1e21_V_per_m2": 1.26, "asymmetry": 0.46, "isotope": "105Pd", "quadrupole_coupling_size_MHz": 20.2, "highest_NQR_line_MHz": 5.83}, "Sn": {"Vzz_1e21_V_per_m2": -14.3, "asymmetry": 0.04}, "Sb": {"Vzz_1e21_V_per_m2": 27.2, "asymmetry": 0.84, "Vzz_axis": "along c", "isotope": "121Sb", "quadrupole_coupling_size_MHz": 357, "highest_NQR_line_MHz": 96.9}}}, "structure": {"cell": {"a": 4.568, "b": 19.273, "c": 4.737}, "sites": [["Sr", "4c", 0, 0.1056, 0.25], ["Pd", "4c", 0, 0.3221, 0.25], ["Sn", "4c", 0, 0.7475, 0.25], ["Sb", "4c", 0, 0.4573, 0.25]], "relaxed_in": "r²SCAN+rVV10", "starting_structure": "a calculated one, made by putting other elements into a structure from the Materials Project or the Crystallography Open Database and relaxing it with the learned potential PET-OMat"}, "ground_state": {"method": "r²SCAN+rVV10", "program": "our DFT code", "energy_above_hull_meV_per_atom": 58, "magnetic_order": "none"}, "notes_on_the_results": {"notes": ["By Löwdin's projections, Sb's p orbital along the axis of Vzz holds 0.96 electrons, and the two across it 1.26 each on average. These counts move charge from anions to cations, so they compare only between sites with like neighbours, and to about 0.03 electron. In our tests such counts followed large changes of a gradient, but not always those of about 10%.", "At Sr, Pd and Sn, a coarser mesh of k-points may change the gradient by up to a quarter, or by 0.04 × 10²¹ V/m² where it is small.", "Where the asymmetry is near 1, Vzz's sign and axis say little."]}, "run_times": {"this_property": ["Our DFT code, r²SCAN+rVV10 single point with electric field gradients, 2 runs (8 atoms): 15 s (1,080 k-points) and 26 s (1,944 k-points) on 16 vCPUs (AMD EPYC).", "Our DFT code, r²SCAN+rVV10 single point (8 atoms, 540 k-points): 16 s on 16 vCPUs (AMD EPYC).", "Together these used 15 vCPU-minutes."]}}